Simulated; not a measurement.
{"formula": "SrTiO3", "space_group": "I4/mcm", "property": "refractive index and optical absorption", "method": {"name": "r²SCAN by independent particles, moved to HSE06's gap, without excitons, local fields, phonons or spin–orbit coupling", "program": "dft", "known_error": "In our tests on 54 crystals with direct gaps over 1.2 eV, it missed the refractive index measured below the gap by 3% on average, while Abbe numbers were about a quarter too high, and absorption near the edge was often only half the measured."}, "notes": ["The onsets share the error of HSE06's gap. In our tests on 25 oxides of early transition metals to which it gave 2 to 4 eV, HSE06 missed the measured gap, mostly an edge of absorption, by 0.4 eV on average, and was usually too wide.", "The remaining notes are on the crystal's structure and ground state.", "The gap in r²SCAN is typically 20 to 30% too narrow, by our tests."], "structure": {"cell": {"a": 5.518, "c": 7.827}, "sites": [["Sr", "4b", 0, 0.5, 0.25], ["Ti", "4c", 0, 0, 0], ["O", "4a", 0, 0, 0.25], ["O", "8h", 0.2333, 0.7333, 0]], "relaxed_in": "r²SCAN", "starting_structure": "a calculated one from the Materials Project"}, "values": {"refractive_index_at_long_wavelengths": 2.23, "electronic_permittivity": 4.97, "refractive_index_at_589_nm": 2.32, "birefringence_at_long_wavelengths": 0.001, "birefringence_at_589_nm": 0.001, "abbe_number": 18, "onset_of_direct_absorption_at_1_per_μm_eV": 3.72, "onset_above_band_gap_eV": 0.34, "onset_of_direct_absorption_at_10_per_μm_eV": 4.04, "direct_absorption_at_589_nm_per_μm": 0, "efficiency_of_an_ideal_solar_cell_0.5_μm_thick_by_direct_absorption_percent": 0.6}, "measured": ["The measured electronic permittivity is 5.1, for light of 0.9 eV, at 300 K, by ellipsometry, on a single crystal, for the crystal whose published structure has space group Pm-3m (Rössle et al., arXiv:1309.1245, 2013).", "The measured refractive index is 2.264, for light of 2,000 nm, by minimum deviation in a prism, on a single crystal, for the crystal whose published structure has space group Pm-3m (Bond, Journal of Applied Physics, 1965).", "An index that is measured with visible or near-infrared light lies above its long-wavelength limit, and the more so the nearer the light is to the gap.", "Measured on SrTiO3 (Pm-3m): electronic permittivity 6.1 (refractive index squared).", "Measured on SrTiO3 (Pm-3m): electronic permittivity 6.1 (from refractive index squared).", "Measured on SrTiO3 (Pm-3m): electronic permittivity 6.2 (square of refractive index).", "Measured on SrTiO3 (cubic, Pm-3m): refractive index 2.41 (mean index).", "Measured on SrTiO3 (Pm-3m): refractive index 2.49 (average index).", "Measured on SrTiO3 (cubic, Pm-3m): refractive index 2.41 (298 K).", "Measured on SrTiO3 (phase not stated): size of the birefringence 0.0024 (single crystal, fully 18O-substituted, approximate low-temperature maximum, under 1.40 kV/cm along [110], rotating analyzer).", "Measured on SrTiO3 (phase not stated): size of the birefringence 0.001 (single crystal, 99% 18O-substituted, ferroelectric, approximate low-temperature maximum, zero field, rotating analyzer)."], "ground_state": {"method": "r²SCAN", "program": "dft", "energy_above_hull_meV_per_atom": 0, "magnetic_order": "none"}, "notes_on_the_results": {"notes": ["Every transition is moved up by 1.08 eV, which makes the least direct gap 3.39 eV, as in HSE06. That is also its band gap.", "The transition across r²SCAN's least direct gap, at Γ, is forbidden or nearly so: its Kane energy 2|p|²/m is under 0.01 eV. The first transition at that point whose mean Kane energy is 1 eV or more lies 0.34 eV higher.", "Direct absorption that is under 1 per μm, but can still matter in a thick piece, begins at the least direct gap of 3.39 eV.", "The polarisations' onsets lie close together: their spread, from where one reaches 1 per μm to where all do, is 0.02 eV.", "Up to 10 eV, the mean ε₂, smoothed, has a peak of 8.7 at 5.8 eV."]}, "run_times": {"this_property": ["HSE06 single point with band energies (10 atoms, 75 k-points, bands at 4 k-points): 10 s on 16 vCPUs (AMD EPYC).", "r²SCAN single point with independent-particle optics, 2 runs (10 atoms, 5×5×5 k-mesh): 6 s (1 k-point for the optics, 35 empty bands) and 57 s (48 empty bands) on 4 vCPUs (AMD EPYC).", "Together these used 6.9 vCPU-minutes."]}}